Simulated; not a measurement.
{"formula": "CsHS2O6F2", "space_group": "C2/c", "property": "Seebeck coefficient against doping and temperature", "of": {"carriers": "electrons"}, "method": {"name": "Boltzmann equation at a constant relaxation time, on r²SCAN's bands with spin–orbit coupling", "program": "The DFT code and BoltzTraP2 26.3.1", "known_error": "In our only tests with gaps over 1 eV in r²SCAN, on three oxides and TiCoSb, whose gaps reach 2.2 eV, it fell short of all 14 measured coefficients, typically by a third."}, "notes": ["BoltzTraP2 interpolated the bands from 107 k-points that symmetry leaves distinct, and misses further points near the edges by about 1 meV.", "Each mass is that of one parabolic band with as many electrons and the same conductivity or Seebeck coefficient.", "The values without an axis are for grains of all orientations side by side. In so low a symmetry the axes are the conductivity's principal ones, which are found anew at each doping and temperature.", "While one sign of carrier conducts, the coefficient depends on how the relaxation time changes with energy, and not on its length. The second set of values has scattering in proportion to the density of states, which in doped crystals missed measurements by more, nearly always falling short, and sometimes had the wrong sign.", "The highest power factor is sought among the dopings of 10¹⁷ to 10²¹ per cm³ that give the coefficient the carriers' own sign, and leave the Fermi level within 0.5 eV of the gap.", "Doping only moves the Fermi level in the static crystal's bands, which is crude at 10²¹ per cm³. Phonon drag and polarons are left out, and whether the crystal can be so doped or so heated isn't calculated.", "The remaining notes are on the crystal's structure and ground state.", "The gap in r²SCAN is typically 20 to 30% too narrow, by our tests."], "caution": "Some of these results are doubtful; see the notes after them.", "values": {"net_doping_per_cm3": [1e+18, 1e+19, 1e+20, 1e+21], "seebeck_coefficient_microvolt_per_K": {"300 K": [-422, -230, -77, null], "600 K": [-512, -316, -137, null], "900 K": [-565, -368, -181, null]}, "seebeck_coefficient_with_scattering_by_density_of_states_microvolt_per_K": {"300 K": [-372, -186, -51, null], "600 K": [-463, -268, -99, null], "900 K": [-515, -318, -137, null]}, "seebeck_coefficient_by_axis_microvolt_per_K": {"best conducting": {"300 K": [-422, -229, -77, null], "600 K": [-512, -316, -137, null], "900 K": [-565, -368, -181, null]}, "second": {"300 K": [-422, -230, -77, null], "600 K": [-512, -315, -137, null], "900 K": [-565, -368, -181, null]}, "third": {"300 K": [-422, -230, -77, null], "600 K": [-512, -315, -137, null], "900 K": [-565, -368, -182, null]}}, "conductivity_over_relaxation_time_1e18_per_ohm_m_s": {"300 K": [0.049, 0.48, 4.7, null], "600 K": [0.047, 0.47, 4.6, null], "900 K": [0.046, 0.46, 4.5, null]}, "conductivity_over_relaxation_time_by_axis_1e18_per_ohm_m_s": {"best conducting": {"300 K": [0.05, 0.5, 4.9, null], "600 K": [0.049, 0.49, 4.8, null], "900 K": [0.048, 0.48, 4.7, null]}, "second": {"300 K": [0.048, 0.48, 4.7, null], "600 K": [0.047, 0.47, 4.6, null], "900 K": [0.046, 0.46, 4.5, null]}, "third": {"300 K": [0.047, 0.47, 4.5, null], "600 K": [0.046, 0.46, 4.4, null], "900 K": [0.044, 0.44, 4.3, null]}}, "fermi_level_above_the_conduction_band_bottom_eV": {"300 K": [-0.06, 0.01, 0.13, null], "600 K": [-0.18, -0.05, 0.11, null], "900 K": [-0.32, -0.13, 0.08, null]}, "conductivity_mass_in_electron_masses": {"300 K": [0.58, 0.58, 0.6, null], "600 K": [0.6, 0.6, 0.61, null], "900 K": [0.61, 0.61, 0.63, null]}, "seebeck_mass_in_electron_masses": {"300 K": [0.57, 0.57, 0.58, null], "600 K": [0.58, 0.58, 0.58, null], "900 K": [0.58, 0.58, 0.59, null]}, "highest_power_factor_over_relaxation_time_1e10_W_per_m_K2_s": {"300 K": 3.1, "600 K": 8.7, "900 K": 16}, "doping_at_that_power_factor_per_cm3": {"300 K": 4e+19, "600 K": 1e+20, "900 K": 2e+20}, "seebeck_coefficient_at_that_power_factor_microvolt_per_K": {"300 K": -131, "600 K": -135, "900 K": -134}, "gap_of_these_bands_eV": 6.64}, "structure": {"cell": {"a": 13.642, "b": 7.655, "c": 9.483, "beta": 129.38}, "sites": [["Cs", "4e", 0, 0.1156, 0.25], ["H", "4c", 0.25, 0.25, 0], ["S", "8f", 0.1711, 0.3474, 0.7179], ["O", "8f", 0.0768, 0.2142, 0.6455], ["O", "8f", 0.2193, 0.3853, 0.6245], ["O", "8f", 0.2263, 0.1641, 0.0811], ["F", "8f", 0.1015, 0.4784, 0.2015]], "relaxed_in": "r²SCAN", "starting_structure": "a calculated one from the Materials Project"}, "ground_state": {"method": "r²SCAN", "program": "dft", "energy_above_hull_meV_per_atom": 0, "magnetic_order": "none"}, "notes_on_the_results": {"notes": ["The bands have a gap of 6.64 eV, against a gap of 6.64 eV without spin–orbit coupling.", "Within 0.3 eV of their bottom, the conduction bands have minima at Γ (one valley).", "A null Seebeck coefficient at one doping is where the Fermi level would lie over 0.5 eV beyond the gap, which wasn't calculated."]}, "run_times": {"this_property": ["r²SCAN+SOC single point with band energies, 3 runs (24 atoms, 3×3×3 k-mesh): from 24 s (bands at 26 k-points) to 56 s (bands at 84 k-points) on 16 vCPUs (AMD EPYC), summing to 1.8 min.", "BoltzTraP2, band interpolation and Boltzmann transport (24 atoms, 14 bands, 107 irreducible k-points): 6 s on 4 vCPUs (Intel Xeon).", "BoltzTraP2, band interpolation and search for valleys (24 atoms, 14 bands, 107 irreducible k-points): 2 s on 4 vCPUs (Intel Xeon).", "Together these used 29 vCPU-minutes."]}}